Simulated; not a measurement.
{"material": "amorphous Al₁O₀.₃₃N₀.₇₈ on InAs", "family": "amorphous insulators on silicon, germanium and other cubic channels", "design": {"channel": "InAs", "host": "Al", "guest": null, "share": 0.2, "nitrogen": 0.7}, "what": "one periodic stack of amorphous Al₁O₀.₃₃N₀.₇₈ and InAs(001), with two interfaces", "formula": "Al99In48As40N83O36", "method": "A stack is periodic, with two abrupt interfaces on InAs(001), and has no native oxide, interlayer, hydrogen or fixed charge. Both of the channel's faces end in In. The insulator has just enough extra anions to take the electrons of the faces' cut bonds. The insulator was melted and quenched between the faces by the learned potential PET-MAD, with every mass set to 25 u, under restraints that keep the channel whole, its back bonds free of anions, the anions apart and the film unpolarised. Then r²SCAN relaxed it for up to about eight steps at one k-point, with the channel's inner planes held, and lined up the two sides by the potentials at their atoms. The insulator's edges are medians over 6 cells of the glass alone, which PET-MAD quenched and r²SCAN relaxed. They are from PBE0 with 1/ε∞ of exact exchange, in one snapshot of PET-MAD's zero-point and 300 K vibrations. The channel's edges are HSE06's at r²SCAN's lattice, with the valence edge raised as spin–orbit coupling raises r²SCAN's. The code is our DFT code, but for the channel's lattice and spin–orbit shift and the glass's ε∞, which are VASP's.", "check_against_measurements": {"summary": "This method failed its check, against internal photoemission from one group on 12 channels and photoemission from seven groups on silicon. Between channels, a change in the insulator's conduction edge over the channel's valence edge was 0.68 eV off (root mean square), where 0.5 was allowed and predicting no change gives 0.70. A change of insulator was 0.69 eV off for electrons, against 0.64, and 0.87 for holes, against 0.92. Without silica, both were about twice as far off as predicting no change. Against internal photoemission, the conduction edges of insulators other than silica lay 0.5 eV too low on silicon, on average, and 0.5 eV too high on germanium. Barriers for holes were 0.7 eV too high on average, and Al₂O₃'s and HfO₂'s on silicon 0.9 to 2.3 eV too high. Nine of the alloy channels weren't compared, SiGe among them. The channel's gap, which the barrier for electrons subtracts, is unchecked, as are the density, the permittivity and the bonds.", "properties": {}}, "caveats": ["The potential feels no long-range field, and it sets where the ions near the interface end up, and so the interface's dipole. Melting eight pairs again in r²SCAN moved their mean barriers by up to 0.7 eV, and the standard errors leave that out.", "A stack has a gap if r²SCAN gives it over 0.3 eV at its one k-point. The others are averaged in, and the mean is unsound if they are the majority.", "By our own rule, a cell is partly crystallised if its cations' strongest Bragg peak is over half a perfect crystal's. Glassy ones have 0.15 to 0.4 of it, and some lie between.", "The hybrid's gaps of these glasses can miss those of real films by about 2 eV either way. Silica's is 9.9 eV against a measured 8.9 (Afanas'ev and Stesmans, 2000)."], "this_stack": {"electron_barrier_ev": 2.758, "hole_barrier_ev": 1.371, "r2scan_gap_at_one_k_point_ev": 0.67}, "mean_of_all_stacks": {"electron_barrier_ev": 2.73, "hole_barrier_ev": 1.398, "percent_with_a_gap": 70.0}, "partly_crystallised": false, "strongest_bragg_peak_of_the_cations": 0.254, "mean_atom_of_the_channel_faces": {"bonds_to_insulator_anions": 2.062, "bonds_to_insulator_cations": 0.688, "bonds_along_the_face": 0.125, "share_with_under_four_bonds": 0.062}, "largest_force_left_ev_angstrom": 0.438, "quench_ps": 13.8, "structure_from_learned_potential": {"lattice_angstrom": [[12.219, 0.0, 0.0], [0.0, 12.219, 0.0], [0.0, 0.0, 34.382]], "sites_fractional": [["In", 0.0014, 0.0544, 0.4523], ["In", 0.247, 0.2718, 0.4471], ["In", 0.0055, 0.5521, 0.4476], ["In", 0.3103, 0.7836, 0.4698], ["In", 0.5225, 0.0343, 0.4407], ["In", 0.7364, 0.2666, 0.4339], ["In", 0.4893, 0.5315, 0.4374], ["In", 0.7173, 0.7243, 0.4432], ["As", 0.1215, 0.4019, 0.4046], ["As", 0.3676, 0.1371, 0.4001], ["As", 0.125, 0.8859, 0.4181], ["As", 0.3628, 0.6644, 0.4004], ["As", 0.6172, 0.398, 0.3942], ["As", 0.8728, 0.1367, 0.3981], ["As", 0.6305, 0.8838, 0.3996], ["As", 0.8674, 0.6357, 0.3984], ["In", 0.0081, 0.263, 0.3564], ["In", 0.2457, 0.9981, 0.3595], ["In", 0.0095, 0.7659, 0.3596], ["In", 0.2571, 0.513, 0.3573], ["In", 0.4986, 0.252, 0.3546], ["In", 0.7547, 0.001, 0.3539], ["In", 0.5042, 0.7589, 0.3548], ["In", 0.7562, 0.506, 0.3523], ["As", 0.125, 0.125, 0.311], ["As", 0.375, 0.375, 0.311], ["As", 0.125, 0.625, 0.311], ["As", 0.375, 0.875, 0.311], ["As", 0.625, 0.125, 0.311], ["As", 0.875, 0.375, 0.311], ["As", 0.625, 0.625, 0.311], ["As", 0.875, 0.875, 0.311], ["In", 0.0, 0.0, 0.2665], ["In", 0.25, 0.25, 0.2665], ["In", 0.0, 0.5, 0.2665], ["In", 0.25, 0.75, 0.2665], ["In", 0.5, 0.0, 0.2665], ["In", 0.75, 0.25, 0.2665], ["In", 0.5, 0.5, 0.2665], ["In", 0.75, 0.75, 0.2665], ["As", 0.125, 0.375, 0.2221], ["As", 0.375, 0.125, 0.2221], ["As", 0.125, 0.875, 0.2221], ["As", 0.375, 0.625, 0.2221], ["As", 0.625, 0.375, 0.2221], ["As", 0.875, 0.125, 0.2221], ["As", 0.625, 0.875, 0.2221], ["As", 0.875, 0.625, 0.2221], ["In", 0.0, 0.25, 0.1777], ["In", 0.25, 0.0, 0.1777], ["In", 0.0, 0.75, 0.1777], ["In", 0.25, 0.5, 0.1777], ["In", 0.5, 0.25, 0.1777], ["In", 0.75, 0.0, 0.1777], ["In", 0.5, 0.75, 0.1777], ["In", 0.75, 0.5, 0.1777], ["As", 0.125, 0.125, 0.1333], ["As", 0.375, 0.375, 0.1333], ["As", 0.125, 0.625, 0.1333], ["As", 0.375, 0.875, 0.1333], ["As", 0.625, 0.125, 0.1333], ["As", 0.875, 0.375, 0.1333], ["As", 0.625, 0.625, 0.1333], ["As", 0.875, 0.875, 0.1333], ["In", 0.0009, 0.002, 0.0886], ["In", 0.2396, 0.2552, 0.092], ["In", 0.0009, 0.4981, 0.0887], ["In", 0.244, 0.7531, 0.0906], ["In", 0.5183, 0.9799, 0.0883], ["In", 0.7477, 0.2593, 0.0853], ["In", 0.5112, 0.4937, 0.0898], ["In", 0.7678, 0.7349, 0.0909], ["As", 0.1083, 0.3617, 0.0436], ["As", 0.3842, 0.1282, 0.0581], ["As", 0.1232, 0.8749, 0.0412], ["As", 0.3762, 0.6255, 0.052], ["As", 0.6286, 0.3896, 0.0365], ["As", 0.8816, 0.1278, 0.0416], ["As", 0.6648, 0.8568, 0.0393], ["As", 0.8896, 0.6267, 0.0393], ["In", 0.0015, 0.2321, 0.9891], ["In", 0.2797, 0.9987, 0.0134], ["In", 0.9638, 0.7948, 0.9954], ["In", 0.2848, 0.4569, 0.0173], ["In", 0.4396, 0.2886, 0.0115], ["In", 0.764, 0.0045, 0.9958], ["In", 0.4685, 0.7548, 0.0025], ["In", 0.7137, 0.5739, 0.9963], ["Al", 0.9022, 0.3644, 0.9095], ["Al", 0.2858, 0.4696, 0.8652], ["Al", 0.0877, 0.3684, 0.8292], ["Al", 0.7431, 0.9523, 0.5173], ["Al", 0.429, 0.0239, 0.872], ["Al", 0.4812, 0.3763, 0.8154], ["N", 0.5148, 0.408, 0.9366], ["O", 0.1428, 0.2471, 0.8472], ["Al", 0.0793, 0.1153, 0.5972], ["N", 0.6051, 0.6007, 0.5547], ["N", 0.0329, 0.6157, 0.7839], ["Al", 0.7835, 0.5946, 0.8919], ["O", 0.0246, 0.8462, 0.7789], ["N", 0.5607, 0.438, 0.6928], ["N", 0.339, 0.3804, 0.8274], ["Al", 0.6038, 0.5526, 0.7242], ["N", 0.4096, 0.101, 0.6456], ["N", 0.4505, 0.7919, 0.757], ["N", 0.176, 0.4185, 0.6191], ["Al", 0.4232, 0.1745, 0.6927], ["N", 0.4235, 0.1722, 0.9592], ["Al", 0.2281, 0.9636, 0.5523], ["N", 0.7157, 0.5536, 0.6281], ["N", 0.7501, 0.3377, 0.652], ["Al", 0.8246, 0.465, 0.645], ["N", 0.7837, 0.0494, 0.8847], ["Al", 0.9994, 0.7284, 0.5826], ["N", 0.1524, 0.001, 0.8304], ["O", 0.174, 0.1601, 0.6339], ["N", 0.7628, 0.9384, 0.5748], ["Al", 0.5532, 0.8224, 0.7155], ["N", 0.7172, 0.3292, 0.7454], ["Al", 0.6638, 0.0763, 0.7128], ["N", 0.3909, 0.9282, 0.8334], ["Al", 0.0044, 0.5775, 0.5327], ["Al", 0.4595, 0.2981, 0.4817], ["Al", 0.6793, 0.2577, 0.6142], ["O", 0.9603, 0.2613, 0.5358], ["N", 0.3757, 0.0079, 0.5444], ["N", 0.8494, 0.876, 0.9605], ["Al", 0.2033, 0.3023, 0.6537], ["Al", 0.4668, 0.3576, 0.564], ["N", 0.5465, 0.336, 0.6099], ["Al", 0.7412, 0.1556, 0.9214], ["O", 0.864, 0.0381, 0.5045], ["Al", 0.8099, 0.4405, 0.7518], ["Al", 0.4202, 0.6456, 0.7762], ["N", 0.6893, 0.843, 0.7447], ["N", 0.2352, 0.4841, 0.9589], ["N", 0.8514, 0.9977, 0.7989], ["O", 0.7609, 0.4547, 0.5414], ["N", 0.1763, 0.7538, 0.8351], ["N", 0.662, 0.6356, 0.8582], ["Al", 0.9126, 0.0593, 0.7521], ["Al", 0.748, 0.5748, 0.5749], ["N", 0.9551, 0.3757, 0.857], ["Al", 0.6312, 0.8693, 0.5849], ["Al", 0.1668, 0.6179, 0.8124], ["Al", 0.3184, 0.8224, 0.7293], ["O", 0.2609, 0.0034, 0.9515], ["Al", 0.2901, 0.2475, 0.8538], ["N", 0.5427, 0.8317, 0.5425], ["N", 0.3685, 0.5756, 0.8953], ["O", 0.4639, 0.9633, 0.9175], ["Al", 0.7082, 0.9501, 0.7815], ["N", 0.9727, 0.8418, 0.5441], ["Al", 0.2782, 0.4194, 0.7803], ["O", 0.4371, 0.9315, 0.9884], ["Al", 0.056, 0.4946, 0.7552], ["N", 0.5739, 0.19, 0.6983], ["N", 0.731, 0.8362, 0.8949], ["Al", 0.0608, 0.7331, 0.7477], ["Al", 0.255, 0.7019, 0.5493], ["N", 0.8161, 0.0306, 0.7128], ["Al", 0.8439, 0.1055, 0.8386], ["O", 0.2899, 0.5672, 0.7877], ["Al", 0.3222, 0.1505, 0.5435], ["Al", 0.2917, 0.7827, 0.6328], ["Al", 0.1088, 0.5577, 0.9473], ["N", 0.0005, 0.6819, 0.491], ["Al", 0.666, 0.2254, 0.7768], ["O", 0.7558, 0.1944, 0.5683], ["O", 0.333, 0.1298, 0.8855], ["N", 0.4382, 0.7046, 0.8291], ["N", 0.1851, 0.9583, 0.6814], ["N", 0.9585, 0.5411, 0.65], ["Al", 0.6639, 0.96, 0.8715], ["N", 0.6187, 0.0454, 0.5057], ["Al", 0.0485, 0.2865, 0.7397], ["Al", 0.4997, 0.6055, 0.8636], ["O", 0.5246, 0.9437, 0.6067], ["Al", 0.4432, 0.6497, 0.6763], ["Al", 0.8735, 0.7437, 0.5199], ["N", 0.1628, 0.1116, 0.5515], ["O", 0.384, 0.3539, 0.7523], ["N", 0.1128, 0.6283, 0.5693], ["N", 0.6337, 0.8868, 0.8242], ["Al", 0.1489, 0.8748, 0.8013], ["N", 0.2091, 0.8371, 0.5226], ["O", 0.3621, 0.4621, 0.5538], ["N", 0.7775, 0.2632, 0.4941], ["Al", 0.4075, 0.8935, 0.581], ["Al", 0.7141, 0.7689, 0.843], ["N", 0.881, 0.6402, 0.5612], ["N", 0.7547, 0.2284, 0.8255], ["N", 0.293, 0.1615, 0.8074], ["Al", 0.0255, 0.4478, 0.6854], ["Al", 0.6793, 0.6864, 0.6545], ["N", 0.6532, 0.088, 0.9596], ["O", 0.772, 0.4377, 0.8931], ["Al", 0.0463, 0.7368, 0.8756], ["N", 0.9477, 0.4116, 0.7324], ["O", 0.6535, 0.0804, 0.766], ["N", 0.5562, 0.3442, 0.521], ["Al", 0.4185, 0.2468, 0.6254], ["Al", 0.7695, 0.7197, 0.7398], ["N", 0.1823, 0.6837, 0.6499], ["Al", 0.8204, 0.3651, 0.8346], ["Al", 0.9265, 0.7078, 0.6642], ["Al", 0.3728, 0.4537, 0.9298], ["O", 0.6176, 0.7508, 0.6138], ["Al", 0.9113, 0.8595, 0.8108], ["Al", 0.521, 0.2596, 0.9337], ["O", 0.5654, 0.2151, 0.4594], ["N", 0.2481, 0.9258, 0.7643], ["N", 0.3765, 0.4123, 0.4648], ["N", 0.9282, 0.6243, 0.8679], ["N", 0.1463, 0.5041, 0.8492], ["Al", 0.0465, 0.9889, 0.8663], ["Al", 0.0907, 0.8381, 0.6664], ["O", 0.4846, 0.5766, 0.6308], ["O", 0.3072, 0.8163, 0.8978], ["N", 0.7631, 0.6292, 0.9425], ["N", 0.3677, 0.7379, 0.5867], ["N", 0.8848, 0.23, 0.9332], ["O", 0.1011, 0.1864, 0.473], ["Al", 0.2978, 0.013, 0.8049], ["Al", 0.3523, 0.8898, 0.9401], ["O", 0.4373, 0.9043, 0.4711], ["N", 0.3521, 0.2617, 0.5781], ["N", 0.9776, 0.8136, 0.6252], ["Al", 0.6205, 0.4056, 0.8963], ["Al", 0.0042, 0.1539, 0.9102], ["N", 0.7988, 0.489, 0.8053], ["O", 0.9632, 0.4655, 0.5029], ["Al", 0.4087, 0.4172, 0.7024], ["O", 0.7497, 0.5714, 0.735], ["N", 0.009, 0.7636, 0.7022], ["N", 0.5808, 0.6787, 0.696], ["Al", 0.8977, 0.6136, 0.8134], ["Al", 0.3931, 0.2068, 0.7716], ["O", 0.5635, 0.0684, 0.8628], ["N", 0.561, 0.4571, 0.8491], ["N", 0.2877, 0.3487, 0.901], ["N", 0.6075, 0.9499, 0.6861], ["Al", 0.638, 0.2051, 0.5068], ["Al", 0.2285, 0.0278, 0.7256], ["Al", 0.7343, 0.7762, 0.9452], ["Al", 0.6279, 0.4873, 0.518], ["O", 0.9809, 0.1245, 0.857], ["Al", 0.2662, 0.0329, 0.6422], ["N", 0.0358, 0.1494, 0.7631], ["O", 0.1772, 0.3533, 0.5296], ["Al", 0.1007, 0.2314, 0.5219], ["Al", 0.7549, 0.8974, 0.6977], ["O", 0.3399, 0.7534, 0.9624], ["Al", 0.1275, 0.5636, 0.6199], ["Al", 0.2482, 0.3777, 0.574], ["N", 0.5296, 0.2405, 0.8037], ["Al", 0.8674, 0.9239, 0.9052], ["N", 0.6122, 0.6017, 0.4768], ["Al", 0.2811, 0.143, 0.9347], ["Al", 0.5058, 0.6675, 0.5899], ["Al", 0.019, 0.5089, 0.8772], ["N", 0.9638, 0.8629, 0.8637], ["N", 0.1296, 0.2105, 0.9414], ["N", 0.131, 0.3769, 0.777], ["Al", 0.4934, 0.9546, 0.5157], ["N", 0.3459, 0.1184, 0.732], ["N", 0.1226, 0.6814, 0.9202], ["Al", 0.323, 0.4943, 0.505], ["N", 0.7914, 0.7526, 0.6817], ["N", 0.2986, 0.6366, 0.5037], ["O", 0.0956, 0.3148, 0.6897], ["N", 0.7437, 0.7979, 0.501], ["Al", 0.7847, 0.0747, 0.5984], ["O", 0.3524, 0.2074, 0.4965], ["N", 0.3636, 0.5606, 0.7097], ["N", 0.9394, 0.0661, 0.5978], ["Al", 0.5851, 0.4651, 0.6392], ["O", 0.6678, 0.1132, 0.6272], ["O", 0.1248, 0.5287, 0.7113], ["Al", 0.5102, 0.0409, 0.9601], ["N", 0.3516, 0.3063, 0.6705], ["Al", 0.8629, 0.3717, 0.5178], ["N", 0.6399, 0.76, 0.9946], ["O", 0.2082, 0.7232, 0.7386], ["Al", 0.5473, 0.0327, 0.6458], ["Al", 0.4955, 0.8389, 0.8071], ["Al", 0.2795, 0.6866, 0.9204], ["Al", 0.9187, 0.9181, 0.5871], ["Al", 0.6556, 0.5383, 0.8158], ["Al", 0.1292, 0.142, 0.8088], ["Al", 0.3226, 0.7941, 0.8481], ["N", 0.0266, 0.4443, 0.9281], ["Al", 0.1649, 0.3578, 0.9315], ["N", 0.3744, 0.7868, 0.679], ["Al", 0.6143, 0.1978, 0.8486], ["Al", 0.0729, 0.807, 0.5068], ["Al", 0.656, 0.3164, 0.697], ["N", 0.6344, 0.2528, 0.8987], ["O", 0.0073, 0.0101, 0.9166], ["N", 0.2597, 0.9217, 0.6052], ["O", 0.5519, 0.558, 0.7753], ["Al", 0.6104, 0.7158, 0.5172], ["Al", 0.2288, 0.6261, 0.6985], ["N", 0.8213, 0.7385, 0.8008], ["Al", 0.8532, 0.1658, 0.5279]]}, "structure_after_r2scan": {"lattice_angstrom": [[12.219, 0.0, 0.0], [0.0, 12.219, 0.0], [0.0, 0.0, 34.382]], "sites_fractional": [["In", 0.0039, 0.0386, 0.4467], ["In", 0.2621, 0.2499, 0.4435], ["In", 0.0129, 0.5331, 0.4464], ["In", 0.3234, 0.7489, 0.4716], ["In", 0.535, 0.0163, 0.4414], ["In", 0.7376, 0.2561, 0.4317], ["In", 0.4855, 0.5113, 0.4391], ["In", 0.7204, 0.7002, 0.4412], ["As", 0.1283, 0.3874, 0.4041], ["As", 0.3777, 0.1163, 0.3985], ["As", 0.1243, 0.8747, 0.4138], ["As", 0.3651, 0.65, 0.4005], ["As", 0.6158, 0.3886, 0.3934], ["As", 0.8745, 0.13, 0.3948], ["As", 0.6371, 0.8688, 0.3986], ["As", 0.8738, 0.6199, 0.397], ["In", 0.0075, 0.2608, 0.3561], ["In", 0.2415, 0.9913, 0.3591], ["In", 0.0058, 0.762, 0.3596], ["In", 0.2536, 0.5071, 0.3573], ["In", 0.4957, 0.2464, 0.3546], ["In", 0.752, 0.9968, 0.3537], ["In", 0.5015, 0.7548, 0.3555], ["In", 0.7516, 0.5007, 0.3521], ["As", 0.125, 0.125, 0.311], ["As", 0.375, 0.375, 0.311], ["As", 0.125, 0.625, 0.311], ["As", 0.375, 0.875, 0.311], ["As", 0.625, 0.125, 0.311], ["As", 0.875, 0.375, 0.311], ["As", 0.625, 0.625, 0.311], ["As", 0.875, 0.875, 0.311], ["In", 0.0, 0.0, 0.2665], ["In", 0.25, 0.25, 0.2665], ["In", 0.0, 0.5, 0.2665], ["In", 0.25, 0.75, 0.2665], ["In", 0.5, 0.0, 0.2665], ["In", 0.75, 0.25, 0.2665], ["In", 0.5, 0.5, 0.2665], ["In", 0.75, 0.75, 0.2665], ["As", 0.125, 0.375, 0.2221], ["As", 0.375, 0.125, 0.2221], ["As", 0.125, 0.875, 0.2221], ["As", 0.375, 0.625, 0.2221], ["As", 0.625, 0.375, 0.2221], ["As", 0.875, 0.125, 0.2221], ["As", 0.625, 0.875, 0.2221], ["As", 0.875, 0.625, 0.2221], ["In", 0.0, 0.25, 0.1777], ["In", 0.25, 0.0, 0.1777], ["In", 0.0, 0.75, 0.1777], ["In", 0.25, 0.5, 0.1777], ["In", 0.5, 0.25, 0.1777], ["In", 0.75, 0.0, 0.1777], ["In", 0.5, 0.75, 0.1777], ["In", 0.75, 0.5, 0.1777], ["As", 0.125, 0.125, 0.1333], ["As", 0.375, 0.375, 0.1333], ["As", 0.125, 0.625, 0.1333], ["As", 0.375, 0.875, 0.1333], ["As", 0.625, 0.125, 0.1333], ["As", 0.875, 0.375, 0.1333], ["As", 0.625, 0.625, 0.1333], ["As", 0.875, 0.875, 0.1333], ["In", 0.0012, 0.0006, 0.088], ["In", 0.2435, 0.2505, 0.091], ["In", 0.0019, 0.4965, 0.0883], ["In", 0.2445, 0.7518, 0.0901], ["In", 0.5149, 0.9811, 0.088], ["In", 0.7487, 0.2579, 0.0851], ["In", 0.5126, 0.4913, 0.0892], ["In", 0.766, 0.737, 0.0896], ["As", 0.1042, 0.3538, 0.0434], ["As", 0.3855, 0.1258, 0.0549], ["As", 0.1218, 0.8721, 0.0403], ["As", 0.3706, 0.6165, 0.0519], ["As", 0.6294, 0.3844, 0.0358], ["As", 0.8793, 0.1236, 0.0401], ["As", 0.6576, 0.8541, 0.0374], ["As", 0.889, 0.6246, 0.0395], ["In", 0.0019, 0.2213, 0.9866], ["In", 0.2788, 0.9931, 0.0114], ["In", 0.9596, 0.7933, 0.9956], ["In", 0.2799, 0.448, 0.0161], ["In", 0.4401, 0.2874, 0.0071], ["In", 0.7587, 0.0004, 0.9944], ["In", 0.466, 0.7399, 0.0021], ["In", 0.7174, 0.5646, 0.9962], ["Al", 0.8999, 0.3471, 0.9082], ["Al", 0.2857, 0.4492, 0.8645], ["Al", 0.0885, 0.3495, 0.8275], ["Al", 0.7487, 0.9277, 0.5122], ["Al", 0.4282, 0.0038, 0.8713], ["Al", 0.4817, 0.3538, 0.818], ["N", 0.5166, 0.3794, 0.9382], ["O", 0.1412, 0.2278, 0.8457], ["Al", 0.0806, 0.0972, 0.5908], ["N", 0.6126, 0.5734, 0.5531], ["N", 0.0311, 0.5953, 0.7818], ["Al", 0.7852, 0.5779, 0.8922], ["O", 0.0227, 0.8244, 0.7779], ["N", 0.5579, 0.4182, 0.6931], ["N", 0.3382, 0.3599, 0.826], ["Al", 0.6012, 0.5327, 0.7247], ["N", 0.4126, 0.0748, 0.6425], ["N", 0.4481, 0.7662, 0.757], ["N", 0.184, 0.3892, 0.6157], ["Al", 0.4294, 0.1497, 0.6894], ["N", 0.4211, 0.1551, 0.9576], ["Al", 0.235, 0.9368, 0.5496], ["N", 0.7208, 0.5276, 0.6276], ["N", 0.7518, 0.3149, 0.6567], ["Al", 0.8293, 0.4345, 0.6429], ["N", 0.7834, 0.0303, 0.8836], ["Al", 0.0015, 0.7071, 0.582], ["N", 0.1503, 0.9795, 0.8285], ["O", 0.174, 0.1344, 0.629], ["N", 0.7659, 0.9116, 0.5695], ["Al", 0.5462, 0.7994, 0.7138], ["N", 0.7128, 0.3127, 0.7485], ["Al", 0.6635, 0.0595, 0.7098], ["N", 0.3894, 0.9089, 0.8325], ["Al", 0.0061, 0.5563, 0.5315], ["Al", 0.4729, 0.271, 0.4811], ["Al", 0.6529, 0.2223, 0.6348], ["O", 0.9749, 0.2378, 0.5318], ["N", 0.3822, 0.9775, 0.541], ["N", 0.8432, 0.8696, 0.9595], ["Al", 0.2023, 0.2748, 0.6515], ["Al", 0.4792, 0.3304, 0.5633], ["N", 0.5451, 0.3107, 0.6118], ["Al", 0.7452, 0.1397, 0.919], ["O", 0.8738, 0.0102, 0.4956], ["Al", 0.8094, 0.4227, 0.7514], ["Al", 0.4234, 0.6265, 0.78], ["N", 0.6812, 0.8231, 0.7442], ["N", 0.2344, 0.4667, 0.9566], ["N", 0.8464, 0.9766, 0.7972], ["O", 0.7715, 0.4304, 0.5393], ["N", 0.1761, 0.7333, 0.8332], ["N", 0.6631, 0.6164, 0.8582], ["Al", 0.9083, 0.0401, 0.7508], ["Al", 0.7545, 0.5493, 0.5742], ["N", 0.9548, 0.3565, 0.8555], ["Al", 0.6361, 0.8406, 0.5816], ["Al", 0.1668, 0.597, 0.8104], ["Al", 0.3175, 0.7926, 0.7286], ["O", 0.2595, 0.9876, 0.9497], ["Al", 0.2883, 0.2263, 0.8517], ["N", 0.5447, 0.8007, 0.5401], ["N", 0.3712, 0.5531, 0.8951], ["O", 0.4622, 0.9429, 0.9171], ["Al", 0.7024, 0.9331, 0.7798], ["N", 0.9789, 0.819, 0.5419], ["Al", 0.2801, 0.3992, 0.7782], ["O", 0.4324, 0.9157, 0.9883], ["Al", 0.0535, 0.4739, 0.7528], ["N", 0.5861, 0.1754, 0.6871], ["N", 0.7298, 0.8191, 0.8936], ["Al", 0.0585, 0.7136, 0.7455], ["Al", 0.2562, 0.6681, 0.5487], ["N", 0.812, 0.0107, 0.7115], ["Al", 0.8448, 0.0831, 0.8373], ["O", 0.293, 0.5476, 0.7866], ["Al", 0.3328, 0.1212, 0.5397], ["Al", 0.2965, 0.7543, 0.6306], ["Al", 0.1069, 0.5395, 0.9459], ["N", 0.0032, 0.6598, 0.489], ["Al", 0.6658, 0.2047, 0.7783], ["O", 0.7514, 0.1459, 0.5506], ["O", 0.3312, 0.1094, 0.8831], ["N", 0.4395, 0.6872, 0.8306], ["N", 0.1953, 0.9366, 0.6791], ["N", 0.9701, 0.4861, 0.6412], ["Al", 0.6631, 0.9414, 0.8705], ["N", 0.6222, 0.0154, 0.5001], ["Al", 0.0479, 0.2646, 0.7393], ["Al", 0.5011, 0.5863, 0.8645], ["O", 0.5276, 0.9132, 0.6033], ["Al", 0.442, 0.6211, 0.6749], ["Al", 0.8778, 0.7223, 0.5182], ["N", 0.1718, 0.0891, 0.5465], ["O", 0.3806, 0.3285, 0.7498], ["N", 0.1128, 0.6044, 0.5682], ["N", 0.6319, 0.8687, 0.8232], ["Al", 0.1476, 0.8539, 0.7993], ["N", 0.2172, 0.8081, 0.5202], ["O", 0.3743, 0.434, 0.5528], ["N", 0.7952, 0.2428, 0.4885], ["Al", 0.4119, 0.8613, 0.5773], ["Al", 0.7121, 0.7501, 0.8421], ["N", 0.8839, 0.6201, 0.5595], ["N", 0.7558, 0.2051, 0.8245], ["N", 0.2877, 0.1407, 0.8045], ["Al", 0.024, 0.4156, 0.6835], ["Al", 0.6788, 0.6603, 0.6537], ["N", 0.6437, 0.0872, 0.9577], ["O", 0.7718, 0.4238, 0.8964], ["Al", 0.0467, 0.7176, 0.8742], ["N", 0.9453, 0.3881, 0.7309], ["O", 0.6474, 0.0649, 0.7627], ["N", 0.5689, 0.3173, 0.5202], ["Al", 0.4159, 0.221, 0.6231], ["Al", 0.7635, 0.7008, 0.7413], ["N", 0.1789, 0.6639, 0.6473], ["Al", 0.8245, 0.3403, 0.8309], ["Al", 0.9177, 0.7311, 0.6635], ["Al", 0.3749, 0.428, 0.9292], ["O", 0.6242, 0.7239, 0.6115], ["Al", 0.909, 0.8396, 0.8094], ["Al", 0.5408, 0.2276, 0.9372], ["O", 0.5809, 0.1935, 0.4577], ["N", 0.2494, 0.9026, 0.7626], ["N", 0.3833, 0.3825, 0.4639], ["N", 0.9285, 0.6055, 0.8666], ["N", 0.1462, 0.4844, 0.8477], ["Al", 0.0469, 0.9672, 0.8652], ["Al", 0.1055, 0.8132, 0.6643], ["O", 0.4904, 0.5523, 0.6296], ["O", 0.3043, 0.7961, 0.8971], ["N", 0.7666, 0.6202, 0.9424], ["N", 0.3716, 0.7078, 0.5845], ["N", 0.8858, 0.2113, 0.9313], ["O", 0.1122, 0.1689, 0.4677], ["Al", 0.295, 0.992, 0.8038], ["Al", 0.3482, 0.871, 0.9394], ["O", 0.4445, 0.874, 0.4676], ["N", 0.3615, 0.2325, 0.5743], ["N", 0.9805, 0.8041, 0.6222], ["Al", 0.622, 0.3861, 0.8975], ["Al", 0.0054, 0.1343, 0.909], ["N", 0.7997, 0.4689, 0.8048], ["O", 0.9723, 0.4436, 0.5011], ["Al", 0.4046, 0.3907, 0.6999], ["O", 0.7477, 0.5523, 0.7347], ["N", 0.0107, 0.7567, 0.7005], ["N", 0.5786, 0.6551, 0.695], ["Al", 0.8972, 0.594, 0.8123], ["Al", 0.3929, 0.1852, 0.7707], ["O", 0.5629, 0.0492, 0.8628], ["N", 0.5613, 0.4377, 0.8503], ["N", 0.2866, 0.3276, 0.8994], ["N", 0.6024, 0.9316, 0.685], ["Al", 0.6595, 0.1785, 0.5082], ["Al", 0.2481, 0.0006, 0.7227], ["Al", 0.7319, 0.7652, 0.9448], ["Al", 0.6369, 0.4602, 0.517], ["O", 0.9813, 0.1023, 0.8556], ["Al", 0.2694, 0.0074, 0.6385], ["N", 0.0264, 0.1325, 0.764], ["O", 0.1984, 0.3375, 0.5239], ["Al", 0.1155, 0.2125, 0.5168], ["Al", 0.7454, 0.8793, 0.6979], ["O", 0.3403, 0.7345, 0.9614], ["Al", 0.1173, 0.5296, 0.6183], ["Al", 0.2613, 0.3507, 0.5725], ["N", 0.5288, 0.2198, 0.8043], ["Al", 0.8666, 0.9067, 0.9041], ["N", 0.6173, 0.5772, 0.475], ["Al", 0.2818, 0.1281, 0.9325], ["Al", 0.511, 0.6395, 0.588], ["Al", 0.0189, 0.4898, 0.8758], ["N", 0.9615, 0.8431, 0.8624], ["N", 0.1291, 0.1927, 0.9398], ["N", 0.1314, 0.3589, 0.7751], ["Al", 0.4995, 0.9236, 0.5125], ["N", 0.3662, 0.0897, 0.7309], ["N", 0.1229, 0.6619, 0.9184], ["Al", 0.313, 0.4521, 0.5051], ["N", 0.783, 0.7374, 0.6817], ["N", 0.2925, 0.5982, 0.5024], ["O", 0.0988, 0.2872, 0.6893], ["N", 0.7484, 0.7727, 0.4979], ["Al", 0.78, 0.0546, 0.5889], ["O", 0.3674, 0.1762, 0.4933], ["N", 0.3529, 0.5298, 0.7032], ["N", 0.9379, 0.0524, 0.5872], ["Al", 0.5878, 0.4414, 0.6391], ["O", 0.6695, 0.0837, 0.6208], ["O", 0.1157, 0.5082, 0.708], ["Al", 0.5032, 0.0231, 0.9597], ["N", 0.3509, 0.2761, 0.6687], ["Al", 0.8732, 0.3477, 0.5152], ["N", 0.6374, 0.7498, 0.9936], ["O", 0.2046, 0.6979, 0.7359], ["Al", 0.5469, 0.0016, 0.6418], ["Al", 0.4938, 0.8206, 0.8066], ["Al", 0.2802, 0.6648, 0.92], ["Al", 0.9215, 0.9012, 0.5823], ["Al", 0.6566, 0.5162, 0.8167], ["Al", 0.1241, 0.121, 0.808], ["Al", 0.3207, 0.7755, 0.8477], ["N", 0.0255, 0.4255, 0.9266], ["Al", 0.1644, 0.3401, 0.9301], ["N", 0.3769, 0.7607, 0.678], ["Al", 0.615, 0.1782, 0.8489], ["Al", 0.0799, 0.7788, 0.5064], ["Al", 0.6584, 0.3055, 0.7005], ["N", 0.6403, 0.2359, 0.8971], ["O", 0.0079, 0.9904, 0.9152], ["N", 0.2652, 0.8938, 0.6021], ["O", 0.5512, 0.5382, 0.7761], ["Al", 0.6175, 0.6877, 0.5156], ["Al", 0.2229, 0.601, 0.6952], ["N", 0.8184, 0.7181, 0.799], ["Al", 0.8726, 0.1359, 0.5214]]}, "definitions": "The barrier for holes is the channel's valence edge less the insulator's, and that for electrons is the insulator's conduction edge less the channel's. By our own rule, the glass's valence edge passes over one filled level for every 20 anions, which in oxides usually puts it 0.2 to 0.7 eV under the highest, and with nitrogen can put it further. Its conduction edge passes over up to as many empty levels that are spread over fewer than ten atoms.", "run_times": ["r²SCAN and HSE06 on the channel's crystal in our DFT code (8 atoms): 52 s on 16 vCPUs (AMD EPYC).", "melt, quench and vibrations of the glass with PET-MAD, 6 runs (135 atoms): 2,981 to 3,969 s each on 4 vCPUs (AMD EPYC).", "r²SCAN relaxation of the glass in our DFT code, 6 runs (135 atoms): 101 to 313 s each on 16 vCPUs (AMD EPYC, Intel Xeon).", "levels of the glass in our DFT code, once with HSE06 and twice with dielectric-dependent PBE0, 6 runs (135 atoms): 125 to 267 s each on 16 vCPUs (AMD EPYC).", "melt and quench of the insulator on the channel with PET-MAD, 10 runs (306 atoms): 746 to 2,003 s each on 16 vCPUs (AMD EPYC, Intel Xeon).", "r²SCAN relaxation of the stack in our DFT code, 10 runs (306 atoms): 301 to 736 s each on 16 vCPUs (AMD EPYC, Intel Xeon)."]}